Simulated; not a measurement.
{"formula": "Cs2Lu7CCl18", "space_group": "R-3", "property": "phonon spectrum", "method": {"name": "harmonic phonons by finite displacements in r²SCAN+rVV10", "program": "Our DFT code for the forces and phonopy 4.13 for the interpolation, with our own scripts for the force constants and sums", "known_error": "In our tests of r²SCAN, 11 of 136 crystals with a measured structure had an imaginary mode, and in 7 crystals whose lowest mode was at 20i to 73i cm⁻¹, VASP's lay within 9 cm⁻¹ of it."}, "notes": ["The force constants are from frozen waves at 2 distinct wavevectors, on a superlattice that is at least 14 Å across.", "The electrons are smeared by 0.15 eV, which weakens any anomaly that comes from the Fermi surface.", "The zone's boundary is listed only where a wave doubles the cell.", "The k-points can move a metal's low modes far: in our tests a denser mesh raised one by half in one metal, and made a large imaginary one real in another.", "The spectrum is that of this magnetic state, and weak moments that the real metal lacks could hide an instability.", "The dispersion's lines are in the reciprocal axes of the conventional cell, and run from Γ up to the wave that doubles the primitive cell. A point with * is interpolated, which is least sure for the lowest branches, and can make a real mode imaginary.", "A negative frequency is an imaginary one.", "Wavevectors q are in the reciprocal axes of the conventional cell.", "The remaining notes are on the crystal's structure and ground state.", "Without a U, r²SCAN+rVV10 can turn an insulating oxide or halide with moments into a metal.", "r²SCAN+rVV10 can give a metal moments that are too large, or that the real one lacks, and can choose the wrong order."], "caution": "Some of these results are doubtful; see the notes after them.", "structure": {"cell": {"a": 9.684, "c": 26.853}, "sites": [["Cs", "6c", 0, 0, 0.2779], ["Lu", "3a", 0, 0, 0], ["Lu", "18f", 0.055, 0.232, 0.5521], ["C", "3b", 0, 0, 0.5], ["Cl", "18f", 0.0431, 0.2374, 0.9446], ["Cl", "18f", 0.0422, 0.2376, 0.1687], ["Cl", "18f", 0.0548, 0.2378, 0.3883]], "relaxed_in": "r²SCAN+rVV10", "starting_structure": "a calculated one from the Materials Project"}, "values": {"has_imaginary_modes": true, "most_imaginary_frequency_cm-1": -79, "most_imaginary_at": "q = (0, 1/2, 1)", "highest_frequency_cm-1": 455, "optical_frequencies_at_gamma_cm-1": [-72, -72, 48, 48, 50, 52, 52, 54, 54, 55, 57, 69, 69, 75, 75, 76, 83, 83, 84, 90, 90, 92, 92, 93, 94, 99, 99, 100, 100, 103, 109, 109, 111, 116, 116, 116, 118, 125, 125, 129, 144, 151, 162, 162, 165, 167, 170, 170, 200, 202, 208, 208, 213, 213, 214, 216, 216, 219, 219, 219, 239, 239, 240, 240, 243, 248, 248, 251, 251, 251, 256, 256, 263, 268, 268, 268, 281, 296, 427, 427, 452], "frequencies_at_zone_boundary_cm-1": {"q = (0, 1/2, 1)": [-79, -71, 29, 31, 41, 42, 43, 46, 48, 49, 50, 53, 54, 55, 66, 70, 71, 82, 82, 82, 85, 86, 86, 90, 92, 92, 94, 95, 97, 97, 100, 101, 102, 105, 107, 110, 114, 116, 119, 120, 121, 123, 124, 142, 152, 153, 160, 163, 165, 171, 172, 200, 204, 209, 211, 211, 212, 215, 216, 216, 218, 221, 224, 231, 232, 241, 243, 244, 246, 248, 250, 252, 253, 256, 258, 260, 262, 265, 275, 278, 294, 427, 429, 455]}, "dispersion_cm-1": {"(ζ, 0, 0)": {"ζ = 0": [-72, -72, 0, 0, 0, 48, 48, 50, 52, 52, 54, 54, 55, 57, 69, 69, 75, 75, 76, 83, 83, 84, 90, 90, 92, 92, 93, 95, 99, 99, 100, 100, 103, 109, 109, 111, 116, 116, 116, 118, 125, 125, 129, 144, 151, 162, 162, 165, 167, 170, 170, 200, 202, 208, 208, 213, 213, 214, 216, 216, 219, 219, 219, 239, 239, 240, 240, 243, 248, 248, 251, 251, 251, 256, 256, 263, 268, 268, 268, 281, 296, 427, 427, 452], "ζ = 3/4*": [-78, -75, 26, 27, 40, 41, 43, 48, 51, 52, 53, 54, 54, 56, 62, 63, 70, 77, 82, 85, 87, 87, 88, 91, 92, 93, 96, 97, 97, 99, 100, 101, 102, 107, 108, 111, 116, 117, 119, 119, 123, 125, 126, 142, 152, 154, 161, 162, 168, 170, 173, 199, 203, 208, 209, 213, 213, 214, 216, 216, 217, 219, 226, 232, 234, 237, 241, 244, 246, 249, 249, 252, 255, 256, 259, 262, 264, 266, 272, 280, 292, 427, 428, 453], "ζ = 3/2": [-79, -71, 29, 31, 41, 42, 43, 46, 48, 49, 50, 53, 54, 55, 66, 70, 71, 82, 82, 82, 85, 86, 86, 90, 92, 92, 94, 95, 97, 97, 100, 101, 102, 105, 107, 110, 114, 116, 119, 120, 121, 123, 124, 142, 152, 153, 160, 163, 165, 171, 172, 200, 204, 209, 211, 211, 212, 215, 216, 216, 218, 221, 224, 231, 232, 241, 243, 244, 246, 248, 250, 252, 253, 256, 258, 260, 262, 265, 275, 278, 294, 427, 429, 455]}, "(ζ, ζ, 0)": {"ζ = 0": [-72, -72, 0, 0, 0, 48, 48, 50, 52, 52, 54, 54, 55, 57, 69, 69, 75, 75, 76, 83, 83, 84, 90, 90, 92, 92, 93, 95, 99, 99, 100, 100, 103, 109, 109, 111, 116, 116, 116, 118, 125, 125, 129, 144, 151, 162, 162, 165, 167, 170, 170, 200, 202, 208, 208, 213, 213, 214, 216, 216, 219, 219, 219, 239, 239, 240, 240, 243, 248, 248, 251, 251, 251, 256, 256, 263, 268, 268, 268, 281, 296, 427, 427, 452], "ζ = 1/3*": [-76, -72, 32, 35, 40, 42, 43, 44, 49, 50, 53, 54, 54, 57, 64, 65, 69, 78, 80, 83, 86, 86, 88, 89, 90, 93, 93, 94, 96, 98, 100, 102, 102, 105, 106, 112, 113, 115, 118, 120, 122, 123, 124, 143, 152, 153, 161, 161, 165, 172, 172, 200, 204, 209, 210, 211, 212, 214, 216, 217, 217, 220, 227, 232, 232, 238, 240, 244, 246, 247, 250, 252, 252, 256, 258, 260, 263, 265, 276, 277, 293, 428, 428, 455], "ζ = 1/2": [-79, -71, 29, 31, 41, 42, 43, 46, 48, 49, 50, 53, 54, 55, 66, 70, 71, 82, 82, 82, 85, 86, 86, 90, 92, 92, 94, 95, 97, 97, 100, 101, 102, 105, 107, 110, 114, 116, 119, 120, 121, 123, 124, 142, 152, 153, 160, 163, 165, 171, 172, 200, 204, 209, 211, 211, 212, 215, 216, 216, 218, 221, 224, 231, 232, 241, 243, 244, 246, 248, 250, 252, 253, 256, 258, 260, 262, 265, 275, 278, 294, 427, 429, 455]}, "(0, 0, ζ)": {"ζ = 0": [-72, -72, 0, 0, 0, 48, 48, 50, 52, 52, 54, 54, 55, 57, 69, 69, 75, 75, 76, 83, 83, 84, 90, 90, 92, 92, 93, 95, 99, 99, 100, 100, 103, 109, 109, 111, 116, 116, 116, 118, 125, 125, 129, 144, 151, 162, 162, 165, 167, 170, 170, 200, 202, 208, 208, 213, 213, 214, 216, 216, 219, 219, 219, 239, 239, 240, 240, 243, 248, 248, 251, 251, 251, 256, 256, 263, 268, 268, 268, 281, 296, 427, 427, 452], "ζ = 3/4*": [-76, -76, 16, 16, 27, 43, 43, 51, 53, 53, 53, 54, 54, 55, 66, 66, 71, 77, 77, 86, 87, 87, 90, 90, 93, 93, 96, 97, 98, 98, 100, 100, 102, 110, 110, 111, 117, 117, 117, 117, 125, 125, 129, 143, 152, 158, 162, 162, 170, 170, 171, 199, 203, 208, 208, 213, 213, 214, 216, 216, 218, 218, 223, 235, 235, 242, 242, 242, 248, 248, 248, 252, 252, 258, 258, 263, 267, 267, 269, 281, 294, 427, 427, 452], "ζ = 3/2*": [-79, -79, 25, 25, 37, 37, 43, 49, 52, 54, 54, 54, 55, 55, 62, 62, 64, 81, 81, 87, 89, 89, 90, 90, 93, 93, 97, 98, 98, 100, 100, 100, 103, 110, 111, 111, 117, 118, 118, 122, 125, 125, 126, 142, 151, 154, 161, 161, 170, 170, 172, 199, 203, 208, 208, 213, 214, 214, 216, 216, 218, 218, 229, 233, 233, 239, 241, 241, 246, 251, 251, 252, 252, 260, 260, 264, 266, 266, 269, 280, 291, 427, 427, 452]}}, "density_of_states": {"bin_width_cm-1": 25, "percent_of_modes": [1, 7, 10, 16, 14, 2, 8, 1, 12, 10, 10, 3, 0, 0, 0, 0, 0, 2, 1], "percent_imaginary": 2.4}, "mean_frequency_cm-1": null, "zero_point_energy_meV_per_atom": null, "vibrational_entropy_J_per_K_mol_atoms": null, "isochoric_heat_capacity_J_per_K_mol_atoms": null}, "ground_state": {"method": "r²SCAN+rVV10", "program": "our DFT code", "energy_above_hull_meV_per_atom": 0, "magnetic_order": "ferromagnetic", "kind_of_order_is_decided_in_this_method": false}, "notes_on_the_results": {"notes": ["The imaginary modes weren't calculated again with more k-points, although too few can make one where the bands are steep.", "There are imaginary modes at 2 of the 2 wavevectors that were calculated. The lowest calculated mode is 79i cm⁻¹ at q = (0, 1/2, 1). It has 70% of its kinetic energy on Lu and 29% on Cl. Cl moves furthest. So in r²SCAN the crystal would distort at 0 K, but that functional can invent such a mode in a magnetic metal. In our test it gave a stable ferromagnet (hcp Co) a mode of about 250i cm⁻¹ in two codes, where PBEsol has a real one at 266 cm⁻¹.", "The sums over the modes don't count as values, since they need every mode to be real. With every imaginary mode, which is 2.4% of all, taken as a real one of the same size, the sums over the zone give a mean frequency of 158 cm⁻¹, a zero-point energy of 29.3 meV per atom, and at 298 K an entropy of 37.3 and a heat capacity of 23.5 J/(K·mol of atoms). The lowest gap in the spectrum runs from 129 to 142 cm⁻¹.", "It's calculated as a metal, without LO–TO splitting, so if the real crystal has a gap, the top of each band of modes may be too low.", "The forces are those of its calculated ferromagnetic order at 0 K.", "The remaining notes are on the crystal's structure and ground state.", "The magnetic order is undecided, since a rougher run with opposed spins, which are slight within the atomic spheres, ended near or below parallel spins and wasn't followed up.", "The ground state's Fermi level lies less than 0.1 eV above a gap of about 3.1 eV, with 1 electron between them for every 28 atoms. A functional without exact exchange, or a high symmetry, can spread out a carrier that the real crystal traps."]}, "run_times": {"this_property": ["Our DFT code, r²SCAN+rVV10 single point, 76 runs (spin-polarised): from 31 s (28 atoms, 4×4×4 k-mesh) to 11 min (56 atoms, 32 k-points) on 16 vCPUs, summing to 4.2 h.", "phonopy, phonon spectrum and thermal properties from given force constants (28 atoms): 3 s on 4 vCPUs (AMD EPYC).", "phonopy, phonon density of states from given force constants (28 atoms): 2 s on 4 vCPUs (AMD EPYC).", "phonopy, phonon dispersion from given force constants (28 atoms): 2 s on 4 vCPUs (AMD EPYC).", "Together these used 67 vCPU-hours."]}}